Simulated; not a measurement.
{"formula": "RbCuTe", "space_group": "P-6m2", "property": "Bader charges", "method": {"name": "r²SCAN+rVV10, with Bader's analysis of the density", "program": "our DFT code", "known_error": "In our tests on over 100 crystals, our DFT code's and VASP's mean charges of an element differed by 0.01 e in the median, and by about 0.3 e at most, in perchlorates, where our DFT code's match a calculation with all the electrons."}, "notes": ["A Bader charge is not an oxidation state: in a salt it's usually smaller, and in an alloy it also counts how the atoms share the space.", "Our own script averages the atoms' charges, and gives any maximum of the density on a bond between two like atoms of a non-metal or metalloid to those atoms.", "The values leave out spin–orbit coupling.", "The remaining notes are on the crystal's structure and ground state.", "r²SCAN+rVV10 puts Cu's and Ag's filled d levels too high, so such a compound's gap is typically 0.6 to 1.1 eV too narrow, and can close.", "With spin–orbit coupling a gap in r²SCAN+rVV10 is usually too narrow, so it needn't be nearer the real one than the gap without."], "caution": "The crystal's structure or ground state is in some doubt; see the notes after the results.", "structure": {"cell": {"a": 4.437, "c": 5.321}, "sites": [["Rb", "1a", 0, 0, 0], ["Cu", "1d", "1/3", "2/3", 0.5], ["Te", "1f", "2/3", "1/3", 0.5]], "relaxed_in": "r²SCAN+rVV10", "starting_structure": "a calculated one from the Alexandria database"}, "values": {"mean_charges_e": {"Rb": 0.76, "Cu": 0.06, "Te": -0.82}, "mean_basin_volumes_Å3": {"Rb": 28.5, "Cu": 21.1, "Te": 41.1}}, "ground_state": {"method": "r²SCAN+rVV10", "program": "our DFT code", "energy_above_hull_meV_per_atom": 14, "magnetic_order": "none"}, "notes_on_the_results": {"notes": ["The remaining notes are on the crystal's structure and ground state.", "Another structure of this formula, one from OQMD in space group C2/m, lies 11 meV per atom below the crystal."]}, "run_times": {"this_property": ["Our DFT code, r²SCAN+rVV10 single point with Bader charges (3 atoms, 567 k-points): 12 s on 4 vCPUs (Intel Xeon)."]}}